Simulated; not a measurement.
{"formula": "AgCd2AlSe4", "space_group": "I-42m", "property": "lattice thermal conductivity", "of": {"temperature_K": 600}, "method": {"name": "the phonons' Boltzmann equation with three-phonon, four-phonon and isotope scattering, and wave-like tunnelling between branches, on forces from r²SCAN+rVV10", "program": "The DFT code, phono3py 4.13 and FourPhonon 1.3, with our own scripts for the force constants", "known_error": "In our tests near 300 K, some in PBEsol, crystals that were too anharmonic for this method or had imaginary modes came out at 0.3 to 4 times the measured value."}, "notes": ["The crystal is taken as perfectly ordered, and any mixing of its elements on one kind of site, as in a solid solution, would usually lower the conductivity, and greatly if their masses differ widely.", "Wavevectors q are in the reciprocal axes of the conventional cell.", "The remaining notes are on the crystal's structure and ground state.", "r²SCAN+rVV10 puts Cu's and Ag's filled d levels too high, so such a compound's gap is typically 0.6 to 1.1 eV too narrow, and can close."], "caution": "Some of these results are doubtful; see the notes after them.", "structure": {"cell": {"a": 6.048, "c": 11.497}, "sites": [["Ag", "2a", 0, 0, 0], ["Cd", "4d", 0, 0.5, 0.25], ["Al", "2b", 0, 0, 0.5], ["Se", "8i", 0.2317, 0.2317, 0.3836]], "relaxed_in": "r²SCAN+rVV10", "starting_structure": "a calculated one, made by putting other elements into a structure from the Materials Project or the Crystallography Open Database and relaxing it with the learned potential PET-OMat"}, "values": {"conductivity_W_per_m_K": null}, "ground_state": {"method": "r²SCAN+rVV10", "program": "dft", "energy_above_hull_meV_per_atom": 0, "magnetic_order": "none"}, "notes_on_the_results": {"notes": ["The conductivity isn't settled, since in displacements as large as thermal motion's at 600 K the cubic forces are 32.0% of the harmonic ones, and we trust force constants of the lattice at rest only up to 30%. The fitted force constants give no imaginary phonon.", "Its phonons' widths are on average 9.5% of their frequencies, where we trust this perturbation theory only up to 8%. Without four-phonon scattering, whose calculated rates are unsure once they are so high, the mean width would be 5.8%. The solution itself came to 0.75 W/(m K), as a mean over directions. That and the figures below may be far off, and count as no values. In our tests, crystals that were too anharmonic mostly came out at 0.4 to 0.9 times their measured conductivities, but CuI at 4 times. The force constants were fitted to the forces in 140 randomly displaced supercells, with Born charges found by perturbation theory with r²SCAN.", "By direction, the solution came to 0.73 W/(m K) in the plane of a and b, and 0.77 along c.", "The heat capacity is 1.55 MJ/(m³ K). In displacements as large as classical thermal motion's, the cubic forces are 32% of the harmonic ones. The strongest bonds set that figure, which says little of a loosely held atom. Over all the modes, most of which carry little heat, the phonons' widths are on average 9.5% of their frequencies, and would be 5.8% without four-phonon scattering. Four-phonon collisions make 47% of the scattering of those that carry the heat.", "Half of the heat is carried by phonons below 20 cm⁻¹, and nine tenths below 67, in a spectrum that reaches 371 and whose widest gap runs from 215 to 340. Half is carried by free paths of over 30 nm, in modes that hold 0.33% of the heat capacity. Half is carried by phonons that are faster than 1.7 km/s, and half by those that live longer than 17 ps. These medians follow whichever modes still carry the heat, so more scattering can raise them.", "By frequency, in steps of 10 cm⁻¹ from zero, the shares of the heat are 18, 31, 22, 5, 6, 5, 3, 1, 2 and 1%, with 4% above 100. By branch, counted from the lowest at each wavevector, the first 6 carry 36, 28, 12, 1, 5 and 6%, and the other 18 together 12%.", "These are the 8 modes with the largest shares of the heat on this mesh of 1,210 wavevectors, each with its number of equivalent wavevectors, its frequency, speed and lifetime, and their joint share: branch 1 at q = (1/11, 0, 0), ×4, 9 cm⁻¹, 1.9 km/s, 91 ps, 6.1%; branch 2 at q = (1/11, 0, 0), ×4, 9 cm⁻¹, 1.8 km/s, 96 ps, 6.0%; branch 3 at q = (0, 0, 1/5), ×2, 20 cm⁻¹, 3.4 km/s, 34 ps, 4.5%; branch 1 at q = (1/11, 0, 1/5), ×8, 10 cm⁻¹, 1.3 km/s, 72 ps, 4.4%; branch 2 at q = (1/11, 0, 1/5), ×8, 17 cm⁻¹, 2.0 km/s, 24 ps, 3.6%; branch 1 at q = (2/11, 1/11, 1/5), ×16, 19 cm⁻¹, 1.8 km/s, 21 ps, 3.4%; branch 2 at q = (0, 0, 1/5), ×2, 11 cm⁻¹, 1.9 km/s, 67 ps, 2.8%; branch 1 at q = (0, 0, 1/5), ×2, 11 cm⁻¹, 1.9 km/s, 67 ps, 2.8%. The modes nearest Γ also stand for the longer waves that the mesh misses, so their shares, and those of the lowest frequencies, depend on the mesh. The four-phonon rates are sampled at random, so the lifetime and share of a mode that is scattered mostly that way can be far off.", "It would be 92% higher without four-phonon scattering, the same with one isotope of each element, and the same by relaxation times, which treat every collision as resisting the flow. Tunnelling between modes gives 22% of it, or 0.16 W/(m K), which is left out of the shares of the heat above. Our own correction for the longest sound waves, which phono3py's mesh samples poorly, gives 14% of the conductivity. In grains of 100 nm, whose walls scatter every phonon, it is 0.57 W/(m K), or 76% as much. Of the heat in those grains, tunnelling aside, half is carried below 25 cm⁻¹ and nine tenths below 82, and the lowest three branches carry 65%. With the bulk crystal's tunnelling, the conductivity within such a grain is 0.57 W/(m K) along a, 0.57 along b and 0.56 along c. Tunnelling isn't calculated again for the mean values without four-phonon scattering, with one isotope of each element and in grains, but is held at 0.16 W/(m K).", "By the fitted force constants, the lowest optical mode at Γ is 30 cm⁻¹, moving the atoms mostly perpendicular to c, with 40% of its kinetic energy on Ag, 30% on Se and 30% on Cd; and the lowest mode of the waves that double the cell, at q = (1/2, 1/2, 0), is 28 cm⁻¹, with 35% of its kinetic energy on Se, 33% on Ag and 32% on Cd. Under 40 cm⁻¹ the fit can be off by tens of cm⁻¹, and can hide a weak instability.", "At 600 K its phonons are strongly damped. Heat then also shifts their frequencies, which is left out, and can change the value by a third or more.", "A separate calculation of its harmonic spectrum, by frozen waves, found no imaginary mode at its own wavevectors."]}, "run_times": {"this_property": ["Drawing of randomly displaced supercells: 1 s on 4 vCPUs (AMD EPYC).", "r²SCAN+rVV10 single point, 116 runs: from 7 s (32 atoms, 9 k-points) to 28 s (40 atoms, 16 k-points) on 16 vCPUs (AMD EPYC), summing to 28 min.", "r²SCAN+rVV10 single point, 28 runs (24 atoms): from 18 s (9 k-points) to 35 s (12 k-points) on 4 vCPUs (AMD EPYC), summing to 13 min.", "r²SCAN DFPT permittivity and Born charges with their ground state (8 atoms, 5×5×5 k-mesh, further k-points of its own for the field's response): 47 s on 16 vCPUs (AMD EPYC).", "phono3py and FourPhonon, phonon Boltzmann transport with three-phonon scattering and randomly sampled four-phonon processes, after a fit of force constants to given forces (8 atoms, 1,210 three-phonon q-points): 2.0 min on 16 vCPUs (AMD EPYC).", "Together these used 9.0 vCPU-hours."]}}